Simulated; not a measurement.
{"formula": "Cu2PuCl8", "space_group": "P-1", "property": "refractive index and optical absorption", "method": {"name": "r²SCAN+rVV10 by independent particles, moved to HSE06's gap, without excitons, local fields, phonons or spin–orbit coupling", "program": "dft", "known_error": "We have no test on magnets, and in our tests on 54 other crystals with direct gaps over 1.2 eV, it missed the refractive index measured below the gap by 3% on average."}, "notes": ["Spin–orbit coupling, which is left out, splits a partly filled f shell, and may change the gap and this spectrum markedly.", "The onsets share the error of HSE06's gap. We have no test on such magnets, and in our tests on four magnetic dioxides of actinides HSE06 missed the measured gap by 0.3 eV on average.", "Coordinates of k are in the reciprocal axes of the conventional cell.", "The remaining notes are on the crystal's structure and ground state.", "r²SCAN binds monovalent Cu in halides too weakly against divalent Cu and the metal, by 0.3 to 0.5 eV for each Cu atom in our tests against measurement. So it makes the real CuCl, CuBr and CuI unstable, and halides with less Cu too stable.", "A partly filled 5f shell has several states in r²SCAN, and a calculation can end in one that is up to 0.1 eV per atom above the lowest, with another gap and another ranking of the magnetic orders. An order of the 5f electrons can distort a crystal far more here than it really does: in our tests it strained a cubic one by 3.5%.", "r²SCAN puts the filled 5f levels of plutonium too high and the empty ones too low, so the real gap may be much wider than r²SCAN's, as it was by 1.5 to 2 eV in our tests of three dioxides.", "r²SCAN+rVV10 can choose the wrong magnetic order, or give one to a crystal that really has none."], "caution": "Some of these results are doubtful; see the notes after them.", "values": {"refractive_index_at_long_wavelengths": 2.05, "electronic_permittivity": 4.19, "refractive_index_at_589_nm": 2.24, "refractive_index_at_589_nm_by_polarisation": {"at 43° from c": 1.96, "at 48° from b": 2.28, "at 46° from b": 2.45}, "birefringence_at_long_wavelengths": 0.326, "birefringence_at_589_nm": 0.49, "abbe_number": null, "onset_of_direct_absorption_at_1_per_μm_eV": 2.31, "onset_above_band_gap_eV": 0.14, "onset_of_direct_absorption_at_10_per_μm_eV": 2.76, "direct_absorption_at_589_nm_per_μm": 0, "efficiency_of_an_ideal_solar_cell_0.5_μm_thick_by_direct_absorption_percent": 14.1}, "structure": {"cell": {"a": 6.134, "b": 6.219, "c": 7.373, "alpha": 99.94, "beta": 94.86, "gamma": 99.99}, "sites": [["Cu", "2i", 0.2761, 0.4797, 0.3536], ["Pu", "1a", 0, 0, 0], ["Cl", "2i", 0.0756, 0.7417, 0.6951], ["Cl", "2i", 0.1365, 0.7419, 0.2088], ["Cl", "2i", 0.3836, 0.253, 0.058], ["Cl", "2i", 0.3967, 0.2811, 0.559]], "relaxed_in": "r²SCAN+rVV10", "starting_structure": "a calculated one from the Alexandria database"}, "ground_state": {"method": "r²SCAN+rVV10", "program": "dft", "energy_above_hull_meV_per_atom": 62, "magnetic_order": "ferrimagnetic", "kind_of_order_is_decided_in_this_method": false}, "notes_on_the_results": {"notes": ["Every transition is moved up by 1.51 eV, which makes the least direct gap 2.28 eV, as in HSE06. The band gap in HSE06 is 2.17 eV, and without a phonon or the flip of a spin nothing is absorbed between the two.", "The transition across r²SCAN+rVV10's least direct gap, at a point near k = (0.15, −0.37, 0.08), is forbidden or nearly so: its Kane energy 2|p|²/m is under 0.01 eV. No transition at that point up to 3.0 eV higher has a mean Kane energy of 1 eV.", "Some polarisation reaches 1 per μm at 2.29 eV, and at 2.54 eV all of them do, a spread of 0.26 eV. The first polarisation lies at 46° from b and the last at 20° from a, 74° apart. In between, the strongest absorption falls back to 1.6 per μm, at 2.46 eV.", "Up to 9 eV, the mean ε₂, smoothed by 0.1 eV, has peaks of 3.1 at 3.0 eV, 2.6 at 4.5 eV, 2.3 at 6.1 eV and 2.0 at 7.1 eV.", "The mean index rises by 0.3441 from 656 to 486 nm, for an Abbe number of 3.6, which doesn't count, since the crystal absorbs at or near those wavelengths.", "Sunlight (AM1.5G) offers 11.1 mA/cm² above the band gap of 2.17 eV, of which a film 500 nm thick on a mirror, with no reflection at its front, absorbs 8.2 by direct transitions. With only the radiative loss of a perfect absorber with that gap, a film's efficiency would be 14.1%. That is as uncertain as the absorption near the edge.", "The shift exceeds the gap that it corrects, so the strength of the absorption near the edge is uncertain. Where that absorption is strong, the index is uncertain too, even at long wavelengths. In a magnet one shift for all transitions is crude, and those within an ion's own shell, which colour many such crystals, are missing. Local fields would lower the index and the absorption most for light polarised perpendicular to its layers. In our tests on four layered semiconductors, that index less the one within the layers was 0.2 to 0.6 too high, so a large birefringence may be half the real one, and a small one many times too small or of the wrong sign. With Pu, spin–orbit coupling could lower the edge by anything from almost nothing to about 1.2 eV, and no value from this spectrum is corrected for that. If p, d or f levels of Pu form a band edge, spin–orbit coupling mixes them, which can brighten a weak or forbidden transition, though not one that parity forbids, and can shrink the spread between polarisations. r²SCAN+rVV10 misplaces the f levels of Pu, so the transitions from or to them are unreliable.", "The remaining notes are on the crystal's structure and ground state.", "The crystal's relaxation began in space group C2/m with 11 atoms in the primitive cell, and didn't keep that symmetry.", "The ground state's moments on plutonium are the spins alone, without the orbital moments that spin–orbit coupling brings. The real moments on plutonium, and their order, may be quite different, or they may vanish.", "The magnetic order is undecided, since the lowest states are too close to rank with confidence.", "The gap depends on the order: in r²SCAN+rVV10 and on the same k-points, another state, with opposed spins and no net moment, has a gap that is 0.22 eV wider.", "Against the structure on which the magnetic orders were first compared, the lowest one's relaxation strains the crystal by up to 10.7% and shifts atoms by up to 0.81 Å."]}, "run_times": {"this_property": ["HSE06 single point with band energies (11 atoms, 36 k-points, bands at 8 k-points, spin-polarised): 21 min on 16 vCPUs (Intel Xeon).", "PBEsol+U single point, 2 runs (11 atoms, 12 k-points, spin-polarised): 27 to 46 s each on 4 vCPUs (Intel Xeon).", "PBEsol+U search for the lowest filling of the orbitals (11 atoms, 12 k-points, spin-polarised, light settings): 2.3 min on 4 vCPUs (Intel Xeon).", "HSE06 single point with band energies, with its SCF unconverged, 2 runs (11 atoms, 36 k-points, bands at 8 k-points, spin-polarised): 3.1 to 4.3 min each on 16 vCPUs (Intel Xeon).", "r²SCAN+rVV10 single point with independent-particle optics, 2 runs (11 atoms, 144 k-points, spin-polarised): 3.0 min (1 k-point for the optics, 29 empty bands) and 12 min (62 empty bands, k·p interpolation between the k-points) on 16 vCPUs (Intel Xeon).", "Together these used 12 vCPU-hours."]}}